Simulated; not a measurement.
{"formula": "Fe13Ge3", "space_group": "Pm-3m", "property": "magnetocrystalline anisotropy and orbital moments", "method": {"name": "r²SCAN with spin–orbit coupling, by second variation with a local stand-in for r²SCAN's exchange–correlation kernel in the spins' response", "program": "dft", "known_error": "We haven't tested its orbital moments against measurements."}, "notes": ["Orbital moments are means over a site's atoms, within atomic spheres, in second variation, and positive where parallel to the atom's spin.", "The finest k-mesh has 256 points, with 112 empty bands and a smearing of 0.1 eV.", "An element's sites are numbered as they come in the structure.", "The remaining notes are on the crystal's structure and ground state.", "r²SCAN puts the magnetic metals Cr, Fe and Co too low in energy beside many of their compounds, so one that has been made can seem unstable, most of all where that element is among its competing phases.", "r²SCAN can give a metal moments that are too large, or that the real one lacks, and can choose the wrong order."], "structure": {"cell": {"a": 5.775}, "sites": [["Fe", "1a", 0, 0, 0], ["Fe", "1b", 0.5, 0.5, 0.5], ["Fe", "3c", 0, 0.5, 0.5], ["Fe", "8g", 0.2543, 0.2543, 0.2543], ["Ge", "3d", 0.5, 0, 0]], "relaxed_in": "r²SCAN", "starting_structure": "a calculated one from the Materials Project"}, "values": {"anisotropy_constant_MJ_per_m3": null, "spin_magnetisation_T": 2.03, "orbital_moments_μB": {"spins along a": {"Fe1": 0.043, "Fe2": 0.041, "Fe3": 0.039, "Fe4": 0.059, "Ge": 0.003}}}, "ground_state": {"method": "r²SCAN", "program": "dft", "energy_above_hull_meV_per_atom": 31, "magnetic_order": "ferromagnetic"}, "notes_on_the_results": {"notes": ["Spin–orbit coupling is added to the collinear state by second variation. In r²SCAN the spin moments within atomic spheres are Fe1 2.80, Fe2 2.89, Fe3 2.72, Fe4 2.65, Ge −0.07 μB.", "The crystal and its order are cubic, so to second order in the coupling no direction is favoured. The fourth-order constant that is left isn't calculated. In a metal it is usually some hundredths of a MJ/m³, but can be much more where an atom has a large orbital moment."]}, "run_times": {"this_property": ["r²SCAN single point with force-theorem magnetic anisotropy (16 atoms, 256 k-points, spin-polarised): 24 s on 16 vCPUs (AMD EPYC)."]}}